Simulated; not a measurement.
{"formula": "Ba4NpN5", "space_group": "I4", "property": "Mössbauer parameters", "of": {"nucleus": "237Np"}, "method": {"name": "r²SCAN", "program": "dft", "known_error": "In our tests its isomer shifts missed 6 measured ones by 6 mm/s on average, of a range of 92."}, "notes": ["The parameters are for atoms at rest. They are calculated with harder PAW data than usual. Velocities are for the γ ray of 59.54 keV. The coupling is eQVzz, for the ground level's tabulated quadrupole moment Q of +3886 mb (Stone, IAEA, INDC(NDS)-0833, 2021).", "The isomer shift is against NpAl₂, from the density at the nucleus by a straight line that is fitted to the measured shifts of 6 sites. So few sites, of which only one is in a metal, make the known error itself unsure. The one of Np(VI) was missed by 16 mm/s when it was left out of the fit. We haven't compared this nucleus's calculated couplings with measured ones.", "Spin–orbit coupling is left out, which can move the gradients at and beside Np. In our tests it moved some heavy elements' by next to nothing, and Bi's in Bi₂Se₃ by over half.", "The line was fitted to shifts from −57 to +35 mm/s, so one outside that range may be further off.", "The remaining notes are on the crystal's structure and ground state.", "With spin–orbit coupling a gap in r²SCAN is usually too narrow, so it needn't be nearer the real one than the gap without."], "values": {"sites": {"Np": {"isomer_shift_mm_per_s": -61, "quadrupole_coupling_mm_per_s": null}}}, "structure": {"cell": {"a": 8.55, "c": 5.59}, "sites": [["Ba", "8c", 0.1035, 0.2949, 0], ["Np", "2a", 0, 0, 0.4851], ["N", "2a", 0, 0, 0.0971], ["N", "8c", 0.079, 0.2277, 0.5024]], "relaxed_in": "r²SCAN", "starting_structure": "a calculated one from the Alexandria database"}, "ground_state": {"method": "r²SCAN", "program": "dft", "energy_above_hull_meV_per_atom": 0, "magnetic_order": "none"}, "notes_on_the_results": {"notes": ["At Np the calculation gives a quadrupole coupling eQVzz of +77.87 mm/s, from Vzz = +39.8 along c (towards a neighbouring N) and η = 0, with Vzz in 10²¹ V/m².", "No quadrupole coupling is given as a value, since the f shell may be partly filled, and this calculation can't be relied on for which of its orbitals are filled.", "The remaining notes are on the crystal's structure and ground state.", "At its size, the gap in r²SCAN is typically 20 to 40% too narrow, by our tests, and can be under half the real one."]}, "run_times": {"this_property": ["r²SCAN single point with electric field gradients (10 atoms, 180 k-points, 800 eV cutoff): 37 s on 4 vCPUs (AMD EPYC)."]}}